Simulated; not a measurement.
{"formula": "La3MnS6", "space_group": "Cmc2_1", "property": "lattice thermal conductivity", "of": {"temperature_K": 300}, "method": {"name": "the phonons' Boltzmann equation with three-phonon, four-phonon and isotope scattering but none by electrons or spins, and wave-like tunnelling between branches, on forces from r²SCAN+rVV10", "program": "The DFT code, phono3py 4.13 and FourPhonon 1.3, with our own scripts for the force constants", "known_error": "In our test on six metals, against the lattice's part in published calculations that have the electrons' scattering, three came within 15% and three were about 2 to 4 times too high, and four carbides and nitrides that we checked for their high values were 4 to 9 times too high."}, "notes": ["The crystal is taken as perfectly ordered, and any mixing of its elements on one kind of site, as in a solid solution, would usually lower the conductivity, and greatly if their masses differ widely.", "The conductivity is a mean over directions, for the perfect lattice as it is at 0 K, whether or not that survives to this temperature.", "The force constants were fitted to the forces in 66 randomly displaced supercells, without the long-range forces of Born charges, which need a gap.", "The forces are those of the ferromagnetic state that was calculated, at 0 K. Heat that the spins carry is left out, and so is their scattering of phonons. That scattering would lower the lattice's part, above all where the spins are disordered.", "The strongest bonds set the cubic forces' share, which says little of a loosely held atom.", "The carriers' medians are weighted by the heat that each mode carries, and that of the free path needn't be the product of the other two. These medians follow whichever modes still carry the heat, so more scattering can raise them.", "Branches are counted from the lowest at each wavevector.", "The phonons' mesh has 270 wavevectors, and a listed mode's share of the heat is that of all its equivalent wavevectors together. The modes nearest Γ also stand for the longer waves that the mesh misses, so their shares, and those of the lowest frequencies, depend on the mesh.", "Tunnelling between branches is in the conductivity, and is left out of the shares of the heat and of the medians.", "An element's sites are numbered in the order in which the structure lists them.", "The heat capacity and the diffusivity too are the vibrations' alone.", "The supercells' electrons are smeared by 0.2 eV, which weakens any anomaly that comes from the Fermi surface.", "Wavevectors q are in the reciprocal axes of the conventional cell.", "The remaining notes are on the crystal's structure and ground state.", "Without a U, r²SCAN+rVV10 can turn an insulating sulfide or selenide with moments into a metal, as r²SCAN did GaV₄S₈ in our tests, though most such metals had no gap in HSE06 either.", "r²SCAN+rVV10 can give a metal moments that are too large, or that the real one lacks, and can choose the wrong order."], "caution": "The crystal's structure or ground state is in some doubt; see the notes after the results.", "structure": {"cell": {"a": 10.924, "b": 13.968, "c": 6.795}, "sites": [["La", "4a", 0, 0.1036, 0], ["La", "8b", 0.1828, 0.4001, 0.0635], ["Mn", "4a", 0, 0.3035, 0.6048], ["S", "4a", 0, 0.2802, 0.2676], ["S", "4a", 0, 0.4603, 0.7443], ["S", "8b", 0.1574, 0.2384, 0.7742], ["S", "8b", 0.1617, 0.0203, 0.2831]], "relaxed_in": "r²SCAN+rVV10", "starting_structure": "a calculated one from the Alexandria database"}, "values": {"conductivity_W_per_m_K": 1.7, "conductivity_by_axis_W_per_m_K": {"a": 1.7, "b": 1.6, "c": 1.9}, "isotopically_pure_conductivity_W_per_m_K": 1.7, "conductivity_in_100_nm_grains_W_per_m_K": 1.2, "conductivity_by_axis_within_one_100_nm_grain_W_per_m_K": {"a": 1.2, "b": 1.1, "c": 1.4}, "frequency_below_which_heat_is_carried_in_100_nm_grains_cm-1": {"50%": 41, "90%": 112}, "percent_of_heat_by_the_lowest_three_branches_in_100_nm_grains": 69, "lattice_thermal_diffusivity_mm2_per_s": 1.2, "isochoric_heat_capacity_MJ_per_m3_K": 1.49, "heat_carriers": {"median_free_path_nm": 39, "median_speed_km_per_s": 2.1, "median_lifetime_ps": 13, "percent_of_heat_capacity_that_carries_half_the_heat": 0.58}, "frequency_below_which_heat_is_carried_cm-1": {"50%": 34, "90%": 83}, "percent_of_heat_by_frequency_cm-1": {"0 to 20": 13, "20 to 40": 45, "40 to 60": 24, "60 to 80": 7, "80 to 100": 3, "100 to 120": 1, "120 to 140": 1, "140 to 160": 0, "over 160": 5}, "percent_of_heat_by_branch": {"1": 17, "2": 31, "3": 30, "4": 3, "5": 4, "6": 1, "7 to 60": 14}, "modes_that_carry_the_most_heat": [{"branch": 3, "at": "q = (0, 0, 1/9)", "equivalent_wavevectors": 2, "frequency_cm-1": 27, "speed_km_per_s": 4.8, "lifetime_ps": 44, "percent_of_heat": 5.7}, {"branch": 3, "at": "q = (1/5, 0, 0)", "equivalent_wavevectors": 2, "frequency_cm-1": 28, "speed_km_per_s": 4.5, "lifetime_ps": 37, "percent_of_heat": 4.9}, {"branch": 2, "at": "q = (1/5, 0, 1/9)", "equivalent_wavevectors": 4, "frequency_cm-1": 20, "speed_km_per_s": 2.4, "lifetime_ps": 78, "percent_of_heat": 4.8}, {"branch": 2, "at": "q = (0, 1/3, 1/9)", "equivalent_wavevectors": 4, "frequency_cm-1": 23, "speed_km_per_s": 2.3, "lifetime_ps": 48, "percent_of_heat": 3.6}, {"branch": 3, "at": "q = (1/5, 0, 1/9)", "equivalent_wavevectors": 4, "frequency_cm-1": 36, "speed_km_per_s": 4.1, "lifetime_ps": 18, "percent_of_heat": 3.4}, {"branch": 3, "at": "q = (0, 1/3, 0)", "equivalent_wavevectors": 2, "frequency_cm-1": 34, "speed_km_per_s": 4.0, "lifetime_ps": 22, "percent_of_heat": 3.2}, {"branch": 2, "at": "q = (1/5, 1/3, 1/9)", "equivalent_wavevectors": 8, "frequency_cm-1": 26, "speed_km_per_s": 2.3, "lifetime_ps": 24, "percent_of_heat": 2.8}, {"branch": 3, "at": "q = (1/5, 1/3, 0)", "equivalent_wavevectors": 4, "frequency_cm-1": 43, "speed_km_per_s": 3.9, "lifetime_ps": 13, "percent_of_heat": 2.6}], "heat_capacity_weighted_anharmonic_linewidth_percent_of_frequency": 2.6, "cubic_forces_at_classical_thermal_displacements_percent_of_harmonic": 22, "four_phonon_percent_of_heat_carrying_phonons_scattering": 5, "tunnelling_percent_of_conductivity": 12}, "ground_state": {"method": "r²SCAN+rVV10", "program": "dft", "energy_above_hull_meV_per_atom": 96, "magnetic_order": "ferromagnetic", "kind_of_order_is_decided_in_this_method": false}, "notes_on_the_results": {"notes": ["In r²SCAN+rVV10 the crystal has no gap, or one of under 0.1 eV. Heat that electrons carry, which is most of a good metal's, is left out, and so is their scattering of phonons. In our test, InAs, InSb and black phosphorus, whose calculated gaps are under 0.1 eV, came within 13% of their measured conductivities. Cu, TiC and θ-TaN came within 15% of the lattice's part in published calculations that have that scattering, but W was 4 times as high. Al was about 2 to 3.5 times as high as published even without it. TiN, HfN, TaC and NbC, which were checked for their high values, were 4 to 9 times as high as published lattice parts.", "The conductivity would be 5% higher without four-phonon scattering, and unchanged in the relaxation-time approximation.", "Our own correction for the longest sound waves, which phono3py's mesh samples poorly, gives 15% of the conductivity.", "The grains' walls are taken to scatter every phonon. The conductivity in grains includes 0.21 W/(m K) of tunnelling, which was calculated again with the walls' scattering added to the modes' widths. The values by axis within one grain include tunnelling.", "Tunnelling isn't calculated again for the mean values without four-phonon scattering and with one isotope of each element, but is held at 0.21 W/(m K).", "By the fitted force constants, the lowest optical mode at Γ is 60 cm⁻¹, with 69% of its kinetic energy on La (41% on La2 and 28% on La1) and 22% on S (10% on S3); and the lowest mode of the waves that double the cell, at q = (1/2, 1/2, 0), is 33 cm⁻¹, with 67% of its kinetic energy on La (35% on La2 and 32% on La1) and 26% on S (10% on S4). Under 40 cm⁻¹ the fit can be off by tens of cm⁻¹, and can hide a weak instability. A mode can be low because its atoms are heavy, so these shares needn't show which atom is held most loosely.", "A separate calculation of its harmonic spectrum, by frozen waves, found no imaginary mode at its own wavevectors.", "The remaining notes are on the crystal's structure and ground state.", "The magnetic order is undecided, since the lowest states are too close to rank with confidence."]}, "run_times": {"this_property": ["Drawing of randomly displaced supercells: 2 s on 4 vCPUs (AMD EPYC).", "r²SCAN+rVV10 single point, 74 runs (spin-polarised): from 44 s (60 atoms, 18 k-points) to 9.2 min (100 atoms, 18 k-points) on 16 vCPUs, summing to 4.0 h.", "phono3py and FourPhonon, phonon Boltzmann transport with three-phonon scattering and randomly sampled four-phonon processes, after a fit of force constants to given forces (20 atoms, 270 three-phonon q-points): 5.2 min on 16 vCPUs (AMD EPYC).", "Together these used 66 vCPU-hours."]}}